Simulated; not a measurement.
{"material": "AgMg(110) on Sc-ended ScB₂(0001) (aluminium diboride structure)", "family": "metal films on borides", "design": {"metal": "AgMg(110)", "substrate": "ScB2(0001):Sc"}, "interface": "AgMg(110) on Sc-ended ScB₂(0001) (aluminium diboride structure)", "metal_structure": "caesium chloride", "model": "A clean film on a clean face, at 0 K. It is strained to a common cell with at least six of its atoms to a layer, and never to a smaller one or a multiple of that, even where the two lattices match, so it usually meets the face at many different sites. The work of adhesion is the work to part them, or twice the metal's surface energy if that is less. The contact angle follows from it by the Young–Dupré equation.", "method": "r²SCAN+rVV10 with PAW at 450 eV, in the DFT code. The learned potential PET-MAD searched for the face's reconstruction and the film's placing, and DFT relaxed the lowest that it found, with the ceramic's lower half held and the film's outer layers rigid. There is no dipole correction. Each material's crystal and surface energy, and an insulator's band edges, were calculated once beforehand, and aren't among this design's timed runs.", "check_against_measurements": {"summary": "The work of adhesion was compared with published wetting, mostly read at second hand (Samsonov 1973, Passerone 2006 and 2007, and others). Nearly all is of liquid drops, whose works were divided by 0.78, the median ratio of the liquids' measured tensions to the calculated surface energies. On 18 pairs, changes were 1.21 J/m² off, against 1.36 for predicting none. All 18 were calculated to wet fully, though 13 were measured at over 90°, perhaps on oxidised faces. Each value is then twice the metal's surface energy, whatever the substrate. With one disputed pair, Cu on TiB₂, the method is no better than predicting no change. The height is unchecked. Those pairs are all on TiB₂, ZrB₂ and HfB₂, so the other borides are unchecked, as are films of Sb, Bi and compounds.", "properties": {"work of adhesion": {"bar": "missed, with an error in a change of 1.21 J/m² where at most 0.45 was allowed, and 55% of signs right where 80% were needed", "least_change_taken_as_resolved": "1.3 J/m²"}}}, "warnings": ["This face's ending names its highest atoms, or an ionic crystal's highest cation, which needn't make up its whole outer plane.", "The film is perfectly ordered, and none of its elements is let gather at a face. Its contact angle is only formal."], "work_of_adhesion_J_per_m2": 2.18, "work_to_part_J_per_m2": 2.34, "work_to_part_before_sides_relax_J_per_m2": 2.54, "work_to_part_by_PET_MAD_J_per_m2": 2.25, "given_back_as_sides_relax_J_per_m2": {"film": 0.18, "ceramic": 0.02}, "contact_angle_degrees": 0, "metal_surface_energy_J_per_m2": 1.09, "ceramic_surface_energy_mean_of_both_faces_J_per_m2": 3.67, "first_layer_above_highest_ceramic_atom_angstrom": 2.62, "first_layer_to_nearest_ceramic_atom": {"Ag–B": {"least_angstrom": 4.15, "mean_angstrom": 4.25, "film_atoms": 4, "film_atoms_near_the_least": 4, "near_means_within_angstrom": 0.35}, "Ag–Sc": {"least_angstrom": 2.8, "mean_angstrom": 2.87, "film_atoms": 4, "film_atoms_near_the_least": 4, "near_means_within_angstrom": 0.35}, "Mg–B": {"least_angstrom": 4.46, "mean_angstrom": 4.48, "film_atoms": 4, "film_atoms_near_the_least": 4, "near_means_within_angstrom": 0.35}, "Mg–Sc": {"least_angstrom": 3.05, "mean_angstrom": 3.07, "film_atoms": 4, "film_atoms_near_the_least": 4, "near_means_within_angstrom": 0.35}}, "in_the_top_angstrom_of_a_cell_of_the_bare_face": "1 Sc", "area_angstrom2": 59.7, "film_principal_strains": [0.0444, -0.0643], "angle_as_laid_between_film_shortest_in_plane_bond_and_face_shortest_repeat_degrees": 13.9, "k_mesh": [5, 3, 1], "crystals": ["ScB₂ is indexed in P6/mmm, with a = 3.139 Å, c = 3.518 Å, as DFT relaxed it. It started from the Crystallography Open Database's entry 1510831, which PET-MAD relaxed first.", "AgMg is indexed in Pm-3m, with a = 3.288 Å, as DFT relaxed it. It started from the Crystallography Open Database's entry 1509456, which PET-MAD relaxed first."], "structure_relaxed_by_PET_MAD": {"cell_angstrom": [[0.0, 5.438, 0.0], [-10.988, 2.719, 0.0], [0.0, 0.0, 29.364]], "elements": ["B", "B", "B", "B", "B", "B", "B", "B", "B", "B", "B", "B", "B", "B", "Sc", "Sc", "Sc", "Sc", "Sc", "Sc", "Sc", "B", "B", "B", "B", "B", "B", "B", "B", "B", "B", "B", "B", "B", "B", "Sc", "Sc", "Sc", "Sc", "Sc", "Sc", "Sc", "B", "B", "B", "B", "B", "B", "B", "B", "B", "B", "B", "B", "B", "B", "Sc", "Sc", "Sc", "Sc", "Sc", "Sc", "Sc", "Mg", "Mg", "Mg", "Mg", "Ag", "Ag", "Ag", "Ag", "Mg", "Mg", "Mg", "Mg", "Ag", "Ag", "Ag", "Ag", "Mg", "Mg", "Mg", "Mg", "Ag", "Ag", "Ag", "Ag", "Mg", "Mg", "Mg", "Mg", "Ag", "Ag", "Ag", "Ag"], "positions_angstrom": [[-7.852, 4.531, 5.5], [-9.422, 7.249, 5.5], [-4.713, 4.531, 5.5], [-6.283, 1.812, 5.5], [-0.004, 1.812, 5.5], [-1.574, 4.531, 5.5], [-3.143, 1.812, 5.5], [-6.279, 3.622, 5.5], [-7.849, 6.34, 5.5], [-3.14, 3.622, 5.5], [-4.71, 6.34, 5.5], [-9.419, 3.622, 5.5], [-0.0, 3.622, 5.5], [-1.57, 0.903, 5.5], [-7.85, 2.717, 7.097], [-9.42, 5.436, 7.097], [-4.711, 2.717, 7.097], [-6.28, 5.436, 7.097], [-0.002, 5.436, 7.097], [-1.571, 2.717, 7.097], [-3.141, 5.436, 7.097], [-7.849, 4.531, 8.917], [-9.418, 7.25, 8.917], [-4.709, 4.531, 8.917], [-6.279, 1.812, 8.917], [0.0, 1.812, 8.917], [-1.57, 4.531, 8.917], [-3.139, 1.812, 8.917], [-6.279, 3.625, 8.917], [-7.849, 6.344, 8.917], [-3.139, 3.625, 8.917], [-4.709, 6.344, 8.917], [-9.418, 3.625, 8.917], [-0.0, 3.625, 8.917], [-1.57, 0.906, 8.917], [-7.849, 2.727, 10.671], [-9.419, 5.443, 10.673], [-4.709, 2.723, 10.67], [-6.279, 5.446, 10.67], [-0.001, 0.001, 10.674], [-1.571, 2.718, 10.673], [-3.139, 5.438, 10.671], [-7.852, 4.546, 12.464], [-9.413, 7.259, 12.466], [-4.71, 4.534, 12.462], [-6.274, 1.826, 12.458], [-10.994, 4.527, 12.467], [-1.571, 4.52, 12.466], [-3.142, 1.806, 12.467], [-6.274, 3.638, 12.463], [-7.849, 6.359, 12.464], [-3.142, 3.618, 12.461], [-4.708, 6.348, 12.459], [-9.412, 3.631, 12.466], [-0.005, 3.618, 12.467], [-1.568, 0.896, 12.466], [-7.807, 2.754, 14.171], [-9.437, 5.457, 14.17], [-4.704, 2.728, 14.19], [-6.288, 5.475, 14.153], [0.021, -0.015, 14.168], [-1.601, 2.693, 14.183], [-3.132, 5.414, 14.157], [-5.731, 4.272, 16.897], [-14.557, 9.434, 16.906], [-11.268, 5.914, 16.912], [-9.042, 7.814, 16.918], [-8.388, 5.007, 16.743], [-6.328, 7.062, 16.667], [-13.969, 6.64, 16.684], [-11.906, 8.725, 16.753], [-7.4, 6.151, 19.199], [-4.655, 2.782, 19.278], [-12.904, 7.584, 19.203], [-10.148, 4.147, 19.175], [-7.406, 3.426, 19.16], [-4.662, 5.5, 19.243], [-12.892, 4.872, 19.162], [-10.155, 6.865, 19.332], [-6.03, 4.484, 21.54], [-14.271, 9.242, 21.54], [-11.524, 5.843, 21.54], [-8.777, 7.883, 21.54], [-8.777, 5.164, 21.54], [-6.03, 7.203, 21.54], [-14.271, 6.523, 21.54], [-11.524, 8.562, 21.54], [-7.404, 6.183, 23.864], [-4.657, 2.785, 23.864], [-12.898, 7.543, 23.864], [-10.151, 4.144, 23.864], [-7.404, 3.464, 23.864], [-4.657, 5.504, 23.864], [-12.898, 4.824, 23.864], [-10.151, 6.863, 23.864]]}, "structure_relaxed_by_DFT": {"cell_angstrom": [[0.0, 5.438, 0.0], [-10.988, 2.719, 0.0], [0.0, 0.0, 29.364]], "elements": ["B", "B", "B", "B", "B", "B", "B", "B", "B", "B", "B", "B", "B", "B", "Sc", "Sc", "Sc", "Sc", "Sc", "Sc", "Sc", "B", "B", "B", "B", "B", "B", "B", "B", "B", "B", "B", "B", "B", "B", "Sc", "Sc", "Sc", "Sc", "Sc", "Sc", "Sc", "B", "B", "B", "B", "B", "B", "B", "B", "B", "B", "B", "B", "B", "B", "Sc", "Sc", "Sc", "Sc", "Sc", "Sc", "Sc", "Mg", "Mg", "Mg", "Mg", "Ag", "Ag", "Ag", "Ag", "Mg", "Mg", "Mg", "Mg", "Ag", "Ag", "Ag", "Ag", "Mg", "Mg", "Mg", "Mg", "Ag", "Ag", "Ag", "Ag", "Mg", "Mg", "Mg", "Mg", "Ag", "Ag", "Ag", "Ag"], "positions_angstrom": [[-7.852, 4.531, 5.5], [-9.422, 7.249, 5.5], [-4.713, 4.531, 5.5], [-6.283, 1.812, 5.5], [-0.004, 1.812, 5.5], [-1.574, 4.531, 5.5], [-3.143, 1.812, 5.5], [-6.279, 3.622, 5.5], [-7.849, 6.34, 5.5], [-3.14, 3.622, 5.5], [-4.71, 6.34, 5.5], [-9.419, 3.622, 5.5], [-0.0, 3.622, 5.5], [-1.57, 0.903, 5.5], [-7.85, 2.717, 7.097], [-9.42, 5.436, 7.097], [-4.711, 2.717, 7.097], [-6.28, 5.436, 7.097], [-0.002, 5.436, 7.097], [-1.571, 2.717, 7.097], [-3.141, 5.436, 7.097], [-7.849, 4.531, 8.917], [-9.418, 7.25, 8.917], [-4.709, 4.531, 8.917], [-6.279, 1.812, 8.917], [0.0, 1.812, 8.917], [-1.57, 4.531, 8.917], [-3.139, 1.812, 8.917], [-6.279, 3.625, 8.917], [-7.849, 6.344, 8.917], [-3.139, 3.625, 8.917], [-4.709, 6.344, 8.917], [-9.418, 3.625, 8.917], [0.0, 3.625, 8.917], [-1.57, 0.906, 8.917], [-7.85, 2.718, 10.648], [-9.419, 5.436, 10.65], [-4.709, 2.718, 10.646], [-6.279, 5.438, 10.647], [-0.0, -0.002, 10.651], [-1.568, 2.716, 10.649], [-3.139, 5.435, 10.648], [-7.851, 4.534, 12.441], [-9.414, 7.249, 12.45], [-4.711, 4.532, 12.442], [-6.274, 1.818, 12.437], [-10.99, 4.524, 12.452], [-1.566, 4.522, 12.446], [-3.142, 1.805, 12.445], [-6.277, 3.631, 12.442], [-7.854, 6.349, 12.445], [-3.143, 3.617, 12.438], [-4.709, 6.342, 12.442], [-9.418, 3.625, 12.452], [-0.005, 3.62, 12.451], [-1.569, 0.899, 12.443], [-7.8, 2.734, 14.125], [-9.437, 5.438, 14.126], [-4.705, 2.721, 14.146], [-6.295, 5.468, 14.102], [0.014, -0.012, 14.125], [-1.613, 2.696, 14.134], [-3.132, 5.407, 14.103], [-5.753, 4.269, 16.862], [-14.545, 9.426, 16.86], [-11.28, 5.916, 16.885], [-9.031, 7.828, 16.898], [-8.414, 5.035, 16.704], [-6.318, 7.054, 16.586], [-13.985, 6.637, 16.605], [-11.883, 8.714, 16.709], [-7.401, 6.166, 19.13], [-4.655, 2.776, 19.206], [-12.906, 7.57, 19.128], [-10.15, 4.15, 19.109], [-7.398, 3.441, 19.118], [-4.663, 5.494, 19.189], [-12.9, 4.859, 19.118], [-10.156, 6.867, 19.282], [-6.031, 4.484, 21.483], [-14.272, 9.242, 21.483], [-11.525, 5.844, 21.483], [-8.778, 7.883, 21.483], [-8.778, 5.164, 21.483], [-6.031, 7.203, 21.483], [-14.272, 6.523, 21.483], [-11.525, 8.562, 21.483], [-7.405, 6.183, 23.807], [-4.658, 2.785, 23.807], [-12.899, 7.543, 23.807], [-10.152, 4.144, 23.807], [-7.405, 3.465, 23.807], [-4.658, 5.504, 23.807], [-12.899, 4.824, 23.807], [-10.152, 6.863, 23.807]]}, "work_of_adhesion_is_capped": "The calculated work to part is larger than the metal's own work of cohesion, so the work of adhesion is the latter. The work to part is the interface's, and a margin of under about 0.1 J/m² doesn't settle which would break first.", "run_times": ["search of a film's placings with PET-MAD (95 atoms): 62 s on 16 vCPUs (AMD EPYC).", "r²SCAN+rVV10 relaxation of a slab, 5 runs (32 to 95 atoms): 39 to 314 s each on 16 vCPUs (Intel Xeon)."]}